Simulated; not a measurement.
{"formula": "ZnMo2O4", "space_group": "Fd-3m", "property": "band gap and magnetic moments under pressure", "method": {"name": "r²SCAN+U (U = 2.7 eV on Mo), from cells of slightly less and more volume with the shape and atoms relaxed, at 0 K", "program": "dft", "known_error": "In our tests of r²SCAN on nine mostly stiff crystals without moments, the gap's dE/d ln V was on average 1.0 eV from the measured one and its dE/dP 7 meV per GPa, though a soft crystal's error per GPa can be many times that, and those tests say nothing of a magnet's slopes."}, "notes": ["The remaining notes are on the crystal's structure and ground state.", "The gap in r²SCAN+U may be too narrow, but a U on Mo or W can also open a gap in a crystal that is really a metal.", "r²SCAN+U can choose the wrong magnetic order, or give one to a crystal that really has none."], "caution": "The crystal's structure or ground state is in some doubt; see the notes after the results.", "structure": {"origin_choice": 2, "cell": {"a": 8.763}, "sites": [["Zn", "8a", 0.125, 0.125, 0.125], ["Mo", "16d", 0.5, 0.5, 0.5], ["O", "32e", 0.2558, 0.2558, 0.2558]], "relaxed_in": "r²SCAN+U (U = 2.7 eV on Mo)", "starting_structure": "a calculated one from the Materials Project"}, "values": {"gap_slope_with_pressure_meV_per_GPa": 21.3, "gap_slope_with_log_volume_eV": -3.6, "least_direct_gap_slope_with_log_volume_eV": -3.52, "log_moment_slope_with_log_volume": 0.39, "hydrostatic_bulk_modulus_GPa": 169}, "ground_state": {"method": "r²SCAN+U", "program": "dft", "energy_above_hull_meV_per_atom": 0, "band_gap_eV": 2.44, "magnetic_order": "antiferromagnetic"}, "notes_on_the_results": {"notes": ["With 2% less and more volume (steps of 0.02 in ln V), and the shape and atoms relaxed, in the same magnetic order, the pressure changes by +3.53 and −3.23 GPa, which is a bulk modulus of 169 GPa.", "The r²SCAN+U gap changes by +70 meV when squeezed and by −74 meV when stretched, so dE/d ln V is −3.60 eV and dE/dP is 21.3 meV per GPa.", "The least direct gap changes by +69 meV when squeezed and by −72 meV when stretched, so its dE/d ln V is −3.52 eV and its dE/dP is 20.8 meV per GPa.", "The integral of the spin density's size, which is 0.80 μB per atom, changes by −0.81% when squeezed and by +0.77% when stretched, so d ln m/d ln V is 0.39.", "The remaining notes are on the crystal's structure and ground state.", "The crystal's relaxation began in space group R-3m with 14 atoms in the primitive cell, and ended within 0.03 Å of the higher symmetry of space group Fd-3m.", "In its magnetic order, a distortion strains the crystal by up to 0.9% and shifts atoms by up to 0.04 Å, which is averaged out in the structure that is given.", "A U works against bonds between atoms of Mo or W, and favours moments in their place: in our tests with r²SCAN, it removed the pairs of MoO₂'s measured structure, and took the real La₂Mo₂O₇ from 9 to 67 meV per atom above the hull. Here such atoms have moments and lie near enough to bond, so those moments, the structure and any gap may be false, and the crystal may seem more stable than it is."]}, "run_times": {"this_property": ["r²SCAN+U relaxation in a fixed cell, 7 runs (28 atoms, 120 k-points, spin-polarised): from 37 s (1 step) to 81 s (5 steps) on 16 vCPUs (AMD EPYC), summing to 7.2 min.", "r²SCAN+U single point with band energies, 3 runs (28 atoms, 120 k-points, bands at 50 k-points, spin-polarised): 34 to 42 s each on 16 vCPUs (AMD EPYC), summing to 1.9 min.", "Together these used 2.4 vCPU-hours."]}}